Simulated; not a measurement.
{"formula": "VMn3Pd12", "space_group": "P4/mmm", "property": "magnetic moments under pressure", "method": {"name": "r²SCAN, from cells of slightly less and more volume with the shape and atoms relaxed, at 0 K", "program": "dft", "known_error": "In our tests of r²SCAN on three strongly magnetic metals, the net moment's fall with pressure was within 12% of the measured one in two of them, but three times too small in YFe₂, and in 29 crystals whose d ln m/d ln V was 1 or more, another meta-GGA found no magnetic order in half, and typically differed by a factor of two in the rest."}, "notes": ["The remaining notes are on the crystal's structure and ground state.", "r²SCAN can give a metal moments that are too large, or that the real one lacks, and can choose the wrong order."], "values": {"log_moment_slope_with_log_volume": 0.64, "hydrostatic_bulk_modulus_GPa": 166}, "structure": {"cell": {"a": 3.883, "c": 15.654}, "sites": [["V", "1a", 0, 0, 0], ["Mn", "1b", 0, 0, 0.5], ["Mn", "2g", 0, 0, 0.251], ["Pd", "1c", 0.5, 0.5, 0], ["Pd", "1d", 0.5, 0.5, 0.5], ["Pd", "2h", 0.5, 0.5, 0.248], ["Pd", "4i", 0, 0.5, 0.1214], ["Pd", "4i", 0, 0.5, 0.3746]], "relaxed_in": "r²SCAN", "starting_structure": "a calculated one from the Alexandria database"}, "ground_state": {"method": "r²SCAN", "program": "dft", "energy_above_hull_meV_per_atom": 5, "magnetic_order": "ferrimagnetic"}, "notes_on_the_results": {"notes": ["With 2% less and more volume (steps of 0.02 in ln V), and the shape and atoms relaxed, in the same magnetic order, the pressure changes by +3.50 and −3.15 GPa, which is a bulk modulus of 166 GPa. Each 1% of volume changes a by 0.32% and c by 0.36%.", "The integral of the spin density's size, which is 1.11 μB per atom, changes by −1.37% when squeezed and by +1.18% when stretched, so d ln m/d ln V is 0.64. The net moment changes by +0.019 and −0.013 μB per formula unit."]}, "run_times": {"this_property": ["r²SCAN relaxation in a fixed cell, 7 runs (16 atoms, 392 k-points, spin-polarised): from 44 s to 1.9 min (both of those: 3 steps) on 16 vCPUs (Intel Xeon), summing to 7.6 min."]}}